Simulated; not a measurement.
{"formula": "SnGe", "space_group": "F-43m", "property": "vacancy", "of": {"defect": "Ge vacancy", "charge": 0}, "method": {"name": "r²SCAN supercell, relaxed in a fixed cell", "program": "dft", "known_error": "In 25 pure metals the vacancy's energy was 0.3 eV from the measured one on average and up to 1.1 eV off; no alloy or metallic compound was checked, and of magnetic compounds only two oxides, whose O vacancies were 0.3 and 0.9 eV too high."}, "notes": ["It is in a supercell of 54 atoms that repeats every 13.0 Å.", "Its cell was run without spin, so no moment was looked for. The defect shifts the Fermi level of so small a cell, so the energy can lie 0.5 eV above a lone defect's.", "The values leave out spin–orbit coupling.", "The remaining notes are on the crystal's structure and ground state.", "r²SCAN puts grey tin, the reference for Sn, about 0.1 eV per atom too far below white tin, the metal (against the real difference in Mehl et al., arXiv:2010.07168). So a metal's formation energy can be about 0.1 eV too high for each Sn atom, as our fit to measured intermetallics also finds, with a wide scatter. That changes its energy above the hull only where elemental Sn is a competing phase."], "caution": "Some of these results are doubtful; see the notes after them.", "structure": {"cell": {"a": 6.129}, "sites": [["Sn", "4a", 0, 0, 0], ["Ge", "4c", 0.25, 0.25, 0.25]], "relaxed_in": "r²SCAN", "starting_structure": "a calculated one from the Alexandria database"}, "values": {"formation_energy_with_its_atom_put_in_its_element_eV": 1.89, "the_same_with_no_atom_moved_eV": 2.16, "element_as": "Ge (space group Fd-3m)", "change_of_net_moment_muB": null}, "ground_state": {"method": "r²SCAN", "program": "dft", "energy_above_hull_meV_per_atom": 30, "magnetic_order": "none"}, "notes_on_the_results": {"notes": ["Relaxing moves the nearest atoms: 4 Sn by 0.26 Å inwards on average.", "The final run's finer k-points raised the vacancy's energy by 0.42 eV, which is included. A learned potential (PET-OMat) gave DFT its first guess, and found no other low minimum by pushing the atoms around this vacancy.", "The crystal lies above a mixture that has elemental Ge, so Ge's chemical potential in it may be above the element's, which would raise the energy by as much.", "The remaining notes are on the crystal's structure and ground state.", "Only estimates put some other structures of this formula higher, so one may still be lower. They rest partly on a stored DFT result in the DFT code's r²SCAN+rVV10, shifted by a fit to the scale of the DFT code's r²SCAN, and partly on a structure that a learned potential relaxed, and DFT didn't.", "The ground state's bands, in r²SCAN, touch or overlap only slightly, and that functional can close a real gap."]}, "run_times": {"this_property": ["The learned potential PET-OMat, relaxations of a supercell with a vacancy (53 atoms, 1 defect position): 37 s on 16 vCPUs (AMD EPYC).", "r²SCAN relaxation in a fixed cell, 2 runs (2×2×2 k-mesh): 21 s (54 atoms, 3 steps) and 28 s (53 atoms, 5 steps) on 16 vCPUs (AMD EPYC).", "r²SCAN single point, 3 runs: from 2 s (2 atoms, 6×6×6 k-mesh) to 61 s (53 atoms, 2×2×2 k-mesh) on 4 vCPUs, summing to 68 s.", "r²SCAN single point (53 atoms, 5×5×5 k-mesh): 45 s on 16 vCPUs (AMD EPYC).", "Together these used 39 vCPU-minutes.", "Its runs, timed or not, include those on the perfect crystal, but not any shared ones behind its element's energy."]}}